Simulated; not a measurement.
{"formula": "AgMg2GaS4", "space_group": "I-42m", "property": "Raman spectrum", "method": {"name": "harmonic modes at Γ, from force constants, Born charges and Raman tensors by perturbation theory in r²SCAN, with Placzek's formula for a powder's areas at 532 nm and 300 K, off resonance", "program": "The DFT code, with our own scripts for the modes, their symmetries and their areas", "known_error": "In our tests on 40 insulators, half of 110 measured Raman lines were met within 1.4%, and nine in ten within 7%; the line of largest area was the one that is measured strongest in 8 of 10 crystals (whose spectra we took from memory), and no efficiency was set against a measured one."}, "notes": ["Strongest means of largest area. Widths aren't calculated, and a narrow line may stand taller.", "Stability away from Γ wasn't calculated.", "The remaining notes are on the crystal's structure and ground state.", "r²SCAN puts Cu's and Ag's filled d levels too high, so such a compound's gap is typically 0.6 to 1.1 eV too narrow, and can close."], "caution": "Some of these results are doubtful; see the notes after them.", "structure": {"cell": {"a": 5.737, "c": 10.749}, "sites": [["Ag", "2a", 0, 0, 0], ["Mg", "4d", 0, 0.5, 0.25], ["Ga", "2b", 0, 0, 0.5], ["S", "8i", 0.2285, 0.2285, 0.3763]], "relaxed_in": "r²SCAN", "starting_structure": "a calculated one from the Alexandria database"}, "values": {"lines_allowed_by_symmetry": 14, "strongest_line_cm-1": 252, "strongest_line_percent_of_area": 25, "strongest_line_efficiency_1e-9_per_cm_per_sr": 270, "total_efficiency_1e-9_per_cm_per_sr": 1100, "lines": [{"frequency_cm-1": 61, "symmetry": "B2", "area_percent_of_strongest": 52, "kinetic_energy_and_motion": "Ag 63%, Ga 22%"}, {"frequency_cm-1": 63, "symmetry": "E", "area_percent_of_strongest": 44, "kinetic_energy_and_motion": "Ag 53%, S 27%, Mg 18%"}, {"frequency_cm-1": 143, "symmetry": "E", "area_percent_of_strongest": 15, "kinetic_energy_and_motion": "Ga 46%, S 27%, Mg 23%"}, {"frequency_cm-1": 145, "symmetry": "B1", "area_percent_of_strongest": "<1", "kinetic_energy_and_motion": "Mg 62%, S 38%"}, {"frequency_cm-1": 193, "symmetry": "E", "area_percent_of_strongest": 22, "kinetic_energy_and_motion": "S 68%, Mg 19%"}, {"frequency_cm-1": 205, "symmetry": "B2", "area_percent_of_strongest": 39, "kinetic_energy_and_motion": "S 59%, Ga 31%"}, {"frequency_cm-1": 252, "symmetry": "A1", "area_percent_of_strongest": 100, "kinetic_energy_and_motion": "S 100%"}, {"frequency_cm-1": 307, "symmetry": "B2", "area_percent_of_strongest": 6, "kinetic_energy_and_motion": "Mg 67%, S 21%"}, {"frequency_cm-1": 310, "symmetry": "E", "area_percent_of_strongest": 3, "kinetic_energy_and_motion": "Mg 53%, S 28%, Ga 19%"}, {"frequency_cm-1": 340, "symmetry": "A1", "area_percent_of_strongest": 97, "kinetic_energy_and_motion": "S 100%; stretches Ga–S"}, {"frequency_cm-1": 343, "symmetry": "E", "area_percent_of_strongest": 6, "kinetic_energy_and_motion": "S 54%, Mg 37%"}, {"frequency_cm-1": 347, "symmetry": "B1", "area_percent_of_strongest": "<1", "kinetic_energy_and_motion": "S 62%, Mg 38%"}, {"frequency_cm-1": 353, "symmetry": "B2", "area_percent_of_strongest": 6, "kinetic_energy_and_motion": "S 73%; stretches Ga–S"}, {"frequency_cm-1": 356, "symmetry": "E", "area_percent_of_strongest": 4, "kinetic_energy_and_motion": "S 61%, Mg 37%"}], "optical_modes_by_where_symmetry_allows_them": {"Raman": "2A1 + 2B1", "Raman and infrared": "4B2 + 6E", "neither Raman nor infrared": "A2"}, "mean_electronic_permittivity": 4.77}, "ground_state": {"method": "r²SCAN", "program": "dft", "energy_above_hull_meV_per_atom": 12, "magnetic_order": "none"}, "notes_on_the_results": {"notes": ["The line at 340 cm⁻¹ is 97% as strong as the strongest, so a small error could make them change places.", "With a least direct gap of only 2.72 eV in r²SCAN, the Raman strengths are rough, and in our test a gap of 1.2 eV gave ZnO the wrong strongest line. They grow fast as a gap narrows, so any error in the gap shows in them, and a laser of 2.33 eV that is near the real gap, or above it, gives other strengths, by resonance.", "Polar modes are given at their transverse frequencies, with only the Raman area that is scattered within about 15 cm⁻¹ of those. Their longitudinal and oblique waves scatter at other frequencies, up to 410 cm⁻¹, and are left out of the lines, the total and the shares."]}, "run_times": {"this_property": ["r²SCAN DFPT Γ-point phonons, permittivity and Born charges with their ground state (8 atoms, 5×5×5 k-mesh, 5×5×5 k-mesh for the density and further k-points of its own for the field's response): 43 s on 4 vCPUs (AMD EPYC 9R45).", "r²SCAN DFPT Raman tensors and χ⁽²⁾ with their ground state (8 atoms, 4×4×4 k-mesh, 7×7×7 k-mesh for the density and further k-points of its own for the field's response): 72 s on 16 vCPUs (AMD EPYC).", "Together these used 22 vCPU-minutes."]}}